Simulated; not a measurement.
{"formula": "In3Ga3Sn8", "space_group": "Immm", "property": "optical response and colour of a metal", "method": {"name": "r²SCAN", "program": "dft", "known_error": "In our tests on 21 metals, its reflectance near 633 nm missed the measured one by 4 percentage points in the median, but by 19 to 28 in copper, TiN and AuAl₂, and in an earlier test by 38 in VN."}, "notes": ["The spectrum is that of independent particles, without local fields or spin–orbit coupling. The free electrons' damping isn't calculated, but taken as 0.1 eV. The transitions between bands are smeared by 0.1 eV, and their lifetimes, which would smooth peaks and dips, are left out.", "A reflectance is a flat surface's at normal incidence, and the colour is that of its mirror reflection in daylight. They and ε are means over polarisations. The film is free-standing and has that mean ε, and the sunlight is AM1.5G. The sphere is far smaller than the wavelength, and a value for a range is a mean over photon energy.", "The lowest plasmon is taken as the first energy at which ε₁ rises through zero with an ε₂ under 2, or under 5 if that zero is sharp. The strongest peak of energy loss can lie far higher. Over 8 eV ε₁ often grazes zero, so the plasmon can be many eV wide, and another zero could have counted. Its energy hasn't been tested against measurement.", "The remaining notes are on the crystal's structure and ground state.", "r²SCAN puts grey tin, the reference for Sn, about 0.1 eV per atom too far below white tin, the metal (against the real difference in Mehl et al., arXiv:2010.07168). So a metal's formation energy can be about 0.1 eV too high for each Sn atom, as our fit to measured intermetallics also finds, with a wide scatter. That changes its energy above the hull only where elemental Sn is a competing phase."], "caution": "The crystal's structure or ground state is in some doubt; see the notes after the results.", "values": {"unscreened_plasma_energy_of_free_electrons_eV": 5.99, "least_unscreened_plasma_energy_over_polarisations_eV": 5.9, "polarisation_of_plasmon_and_onset": "none, as they are those of the mean ε", "lowest_plasmon_eV": 12.89, "interband_onset_eV": null, "reflectance_percent": {"450 nm": 83, "550 nm": 82, "633 nm": 83, "650 nm": 83}, "permittivity_at_633_nm": {"ε1": -35, "ε2": 27}, "interband_ε2": {"0.5 eV": 200, "0.75 eV": 129, "1 eV": 89, "1.25 eV": 63, "1.5 eV": 45, "2 eV": 25, "3 eV": 9.3, "5 eV": 2.3}, "plasmonic_quality_−ε1/ε2_at_633_nm": 1.3, "colour_CIELAB": {"L*": 93, "a*": 1, "b*": 0, "C*": 1}, "sunlight_absorbed_by_an_opaque_piece_percent": 16, "daylight_through_a_10_nm_film_percent": 12, "width_of_hyperbolic_range_eV": 0.0, "absorption_of_a_small_sphere_in_water_um2_per_um3": {"400 to 700 nm": 5.7, "700 to 1350 nm": 1.4}, "mean_interband_ε2_from_800_to_2500_nm": 97}, "structure": {"cell": {"a": 4.261, "b": 11.953, "c": 14.371}, "sites": [["In", "2a", 0, 0, 0], ["In", "4i", 0, 0, 0.2324], ["Ga", "2d", 0.5, 0, 0.5], ["Ga", "4h", 0, 0.1332, 0.5], ["Sn", "8l", 0, 0.3445, 0.1593], ["Sn", "8l", 0, 0.3363, 0.3872]], "relaxed_in": "r²SCAN", "starting_structure": "a calculated one from the Alexandria database"}, "ground_state": {"method": "r²SCAN", "program": "dft", "energy_above_hull_meV_per_atom": 135, "magnetic_order": "none"}, "notes_on_the_results": {"notes": ["The free electrons' plasma energy is 5.99 eV (6.1 along a, 5.9 along b and 5.9 along c). With the transitions between bands, the lowest plasmon lies at 12.89 eV, where the mean ε₁ rises through zero and ε₂, with the free electrons' part, is 0.16.", "The mean ε₂ of the transitions between bands is already over 1 at 0.3 eV, the lowest energy that is looked at, so no onset is given. A clear window, in which it stays under 1 just above the plasmon, is looked for only where the plasmon lies under 5 eV.", "The absorption of a small sphere of it in water has no strong, clear peak between 0.5 and 5 eV, but rises to 82 μm² per μm³ by 5 eV. The sphere's plasmon needs ε₁ near −3.5 and a small ε₂.", "The remaining notes are on the crystal's structure and ground state.", "The crystal's relaxation moved far from the starting structure."]}, "run_times": {"this_property": ["r²SCAN single point with independent-particle optics (14 atoms, 160 k-points, 80-point k-mesh for the optics, 198 bands, k·p interpolation between the k-points): 4.6 min on 4 vCPUs (Intel Xeon)."]}}